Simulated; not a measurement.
{"formula": "Na6GeI8", "space_group": "Fm-3m", "property": "effective masses", "method": {"name": "r²SCAN+rVV10 without spin–orbit coupling or phonons, as the bare bands' conductivity masses, averaged over each edge's carriers at 300 K", "program": "The DFT code and BoltzTraP2 26.3.1", "known_error": "In our tests against HSE06 with spin–orbit coupling, r²SCAN's mean masses were 8% off for the electrons of 12 semiconductors and 13% off for the holes of nine, which were mostly too light."}, "notes": ["The distance to the next band is the least at one k-point, among the states within 0.1 eV of the edge.", "Spin–orbit coupling on its heavy atoms can change the masses markedly.", "The remaining notes are on the crystal's structure and ground state.", "The gap of a halide in r²SCAN+rVV10 is typically 25 to 35% too narrow, by our tests."], "values": {"electron_mass_mₑ": 0.55, "electron_density_of_states_mass_mₑ": 1.4, "effective_density_of_conduction_states_at_300_K_per_cm3": 4e+19, "conduction_bottom_at": "L", "distance_to_the_next_conduction_band_eV": 0.63, "hole_mass_mₑ": 2.1, "hole_density_of_states_mass_mₑ": 7.2, "effective_density_of_valence_states_at_300_K_per_cm3": 4.8e+20, "valence_top_at": "W", "distance_to_the_next_valence_band_eV": 0.58}, "structure": {"cell": {"a": 12.7}, "sites": [["Na", "24d", 0, 0.25, 0.25], ["Ge", "4a", 0, 0, 0], ["I", "8c", 0.25, 0.25, 0.25], ["I", "24e", 0.2397, 0, 0]], "relaxed_in": "r²SCAN+rVV10", "starting_structure": "a calculated one from the Alexandria database"}, "ground_state": {"method": "r²SCAN+rVV10", "program": "dft", "energy_above_hull_meV_per_atom": 7, "magnetic_order": "none"}, "run_times": {"this_property": ["r²SCAN+rVV10 single point with band energies, 2 runs (15 atoms, 3×3×3 k-mesh): 8 s (bands at 1 k-point) and 14 s (bands at 10 k-points) on 4 vCPUs (Intel Xeon).", "r²SCAN+rVV10 single point with band energies, 4 runs (15 atoms, 3×3×3 k-mesh): from 12 s (bands at 69 k-points) to 67 s (bands at 320 k-points) on 16 vCPUs (Intel Xeon), summing to 2.3 min.", "BoltzTraP2, band interpolation and Boltzmann transport (15 atoms, 4 bands, 214 irreducible k-points): 3 s on 4 vCPUs (AMD EPYC).", "Together these used 38 vCPU-minutes."]}}